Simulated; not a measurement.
{"formula": "BaPd2O4", "space_group": "I4_1/a", "property": "magnetocrystalline anisotropy and orbital moments", "method": {"name": "r²SCAN with spin–orbit coupling, by second variation with a local stand-in for r²SCAN's exchange–correlation kernel in the spins' response", "program": "dft", "known_error": "On 20 ferromagnetic metals in our tests, given their measured structures and orders, it had the measured easy direction for 15 and the anisotropy constant within a factor of two for 10, but another order can reverse its sign."}, "notes": ["These values belong to the calculated collinear order, which may well not be the real one, and another order would have others.", "The finest k-mesh has 1,728 points, with 118 empty bands and a smearing of 0.1 eV.", "The remaining notes are on the crystal's structure and ground state.", "Without a U, r²SCAN can turn an insulating oxide or halide with moments into a metal.", "r²SCAN can give a metal moments that are too large, or that the real one lacks, and can choose the wrong order."], "values": {"anisotropy_constant_MJ_per_m3": null}, "structure": {"origin_choice": 2, "cell": {"a": 6.293, "c": 10.314}, "sites": [["Ba", "4a", 0, 0.25, 0.125], ["Pd", "8d", 0, 0, 0.5], ["O", "16f", 0.148, 0.0128, 0.3313]], "relaxed_in": "r²SCAN", "starting_structure": "a calculated one from the Materials Project"}, "ground_state": {"method": "r²SCAN", "program": "dft", "energy_above_hull_meV_per_atom": 76, "magnetic_order": "ferromagnetic"}, "notes_on_the_results": {"notes": ["None of the figures below is given as a value, since it is an oxide or a halide that comes out as a metal, which is often false and then spoils the anisotropy.", "Spin–orbit coupling is added to the collinear state by second variation. In r²SCAN the spin moments within atomic spheres are Pd 0.44, O 0.22 μB. The net spin moment gives μ₀M = 0.23 T.", "The spins come out lying in the plane at right angles to c. Along c they cost 0.62 meV per magnetic atom more, so K = −1.95 MJ/m³, to within about 0.31 from the k-points and their smearing.", "Orbital moments within atomic spheres, in second variation, with the spins along c and then along a, and positive where parallel to the atom's spin: Pd 0.110 and 0.070; O 0.002 and 0.006 μB."]}, "run_times": {"this_property": ["r²SCAN single point with force-theorem magnetic anisotropy, 2 runs (14 atoms, 6×6×6 k-mesh, spin-polarised): 35 s and 1.7 min (12×12×12 k-mesh for the non-self-consistent bands) on 16 vCPUs (AMD EPYC).", "pymatgen, Ewald sums of magnetic dipoles: 1 s on 4 vCPUs (AMD EPYC).", "Together these used 36 vCPU-minutes."]}}